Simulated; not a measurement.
{"material": "amorphous Nb₀.₈Ti₀.₂O₂.₀₆N₀.₂₃ on 4H-SiC", "family": "amorphous insulators on GaN and silicon carbide", "design": {"channel": "4H-SiC", "host": "Nb", "guest": "Ti", "share": 0.2, "nitrogen": 0.1}, "what": "one periodic stack of amorphous Nb₀.₈Ti₀.₂O₂.₀₆N₀.₂₃ and 4H-SiC(0001), with two interfaces", "formula": "Nb24Ti6C120H24N8O72Si120", "method": "Quenched from the melt with the learned potential PET-MAD, and partly relaxed in r²SCAN with the channel's inner planes held. The barriers use this stack's line-up, HSE06 edges for the channel, and dielectric-dependent PBE0 edges for the vibrating glass. The channel is two mirrored halves, whose backs are capped with hydrogen and face each other across a gap.", "check_against_measurements": {"summary": "Barriers for holes were compared with 18 photoemission values from three groups, mostly of simple oxides on GaN. A change of insulator within one group's values was 0.63 eV off, against 1.03 eV for predicting no change, but among the metal oxides alone it was hardly better than predicting no change. Barriers for electrons failed the same check (1.6 eV off, no better than no change), and oxynitrides, the interface's own dipole and the other properties are unchecked.", "properties": {"barrier for holes": {"bar": "missed, with an error in a change of 0.63 eV, where 0.5 was allowed and predicting no change gives 1.03", "least_change_taken_as_resolved": "0.65 eV"}}, "failed": {"barrier for electrons": "an error in a change of 1.63 eV, against a bar of 0.50 and 1.60 for predicting no change"}}, "known_limit": "Against 12 measured cases on GaN and SiC, ten of this method's conduction edges were within about 0.8 eV, as often high as low. MgO's was about 3 eV too low, and that of an oxide of Al and Ti 1.5 eV too high. So a change in the barrier for electrons between insulators was no better than predicting none.", "caveats": ["By our own rule, a cell is partly crystallised if its cations' strongest Bragg peak is over half a perfect crystal's. Glassy ones have 0.15 to 0.4 of it, and some lie between.", "The hybrid's gaps of these glasses can miss those of real films by about 2 eV either way. Silica's is 9.9 eV against a measured 8.9 (Afanas'ev and Stesmans, 2000), and MgO's barriers on GaN are 2.3 eV for holes and 0.1 for electrons, against a measured 1.2 and 2.8 (Supardan and colleagues, 2019)."], "quench_ps": 13.8, "partly_crystallised": false, "strongest_bragg_peak_of_the_cations": 0.249, "barriers_ev": {"electrons": -0.317, "holes": 1.568}, "r2scan_gap_at_one_k_point_ev": 1.662, "largest_force_left_ev_angstrom": 0.293, "structure_from_learned_potential": {"lattice_angstrom": [[9.228, 5.328, 0.0], [-9.228, 5.328, 0.0], [0.0, 0.0, 50.597]], "sites_fractional": [["Si", 0.0028, 0.5023, 0.5408], ["Si", 0.1674, 0.8351, 0.5418], ["Si", 0.0021, 0.9992, 0.5419], ["Si", 0.1662, 0.3307, 0.5422], ["Si", 0.3392, 0.6665, 0.5435], ["Si", 0.3325, 0.1659, 0.5409], ["Si", 0.4936, 0.4984, 0.5449], ["Si", 0.6663, 0.8354, 0.5419], ["Si", 0.5016, 0.9987, 0.5406], ["Si", 0.6659, 0.3342, 0.5408], ["Si", 0.8347, 0.6689, 0.5419], ["Si", 0.8336, 0.1661, 0.5399], ["C", 0.1705, 0.6683, 0.5304], ["C", 0.3344, 0.0002, 0.5286], ["C", 0.166, 0.1658, 0.529], ["C", 0.3312, 0.498, 0.5299], ["C", 0.5003, 0.8322, 0.5286], ["C", 0.4997, 0.3355, 0.5301], ["C", 0.664, 0.665, 0.531], ["C", 0.8353, 1.0, 0.5294], ["C", 0.6673, 0.1679, 0.5285], ["C", 0.8342, 0.5014, 0.5292], ["C", 0.0005, 0.8337, 0.5288], ["C", 0.0013, 0.334, 0.529], ["Si", 0.1679, 0.6671, 0.4924], ["Si", 0.3333, 0.9998, 0.4917], ["Si", 0.1664, 0.1665, 0.4919], ["Si", 0.3332, 0.4998, 0.4925], ["Si", 0.4996, 0.8325, 0.4918], ["Si", 0.4998, 0.3343, 0.4923], ["Si", 0.6654, 0.6658, 0.4928], ["Si", 0.8337, 0.9997, 0.4919], ["Si", 0.6665, 0.1668, 0.4915], ["Si", 0.8335, 0.5005, 0.4918], ["Si", 0.0001, 0.8336, 0.4919], ["Si", 0.0007, 0.3337, 0.4917], ["C", 0.1667, 0.5, 0.4795], ["C", 0.3333, 0.8333, 0.4795], ["C", 0.1667, 1.0, 0.4795], ["C", 0.3333, 0.3333, 0.4795], ["C", 0.5, 0.6667, 0.4795], ["C", 0.5, 0.1667, 0.4795], ["C", 0.6667, 0.5, 0.4795], ["C", 0.8333, 0.8333, 0.4795], ["C", 0.6667, 1.0, 0.4795], ["C", 0.8333, 0.3333, 0.4795], ["C", 0.0, 0.6667, 0.4795], ["C", 0.0, 0.1667, 0.4795], ["Si", 0.1667, 0.5, 0.4421], ["Si", 0.3333, 0.8333, 0.4421], ["Si", 0.1667, 1.0, 0.4421], ["Si", 0.3333, 0.3333, 0.4421], ["Si", 0.5, 0.6667, 0.4421], ["Si", 0.5, 0.1667, 0.4421], ["Si", 0.6667, 0.5, 0.4421], ["Si", 0.8333, 0.8333, 0.4421], ["Si", 0.6667, 1.0, 0.4421], ["Si", 0.8333, 0.3333, 0.4421], ["Si", 0.0, 0.6667, 0.4421], ["Si", 0.0, 0.1667, 0.4421], ["C", 0.1667, 0.6667, 0.4296], ["C", 0.3333, 0.0, 0.4296], ["C", 0.1667, 0.1667, 0.4296], ["C", 0.3333, 0.5, 0.4296], ["C", 0.5, 0.8333, 0.4296], ["C", 0.5, 0.3333, 0.4296], ["C", 0.6667, 0.6667, 0.4296], ["C", 0.8333, 0.0, 0.4296], ["C", 0.6667, 0.1667, 0.4296], ["C", 0.8333, 0.5, 0.4296], ["C", 0.0, 0.8333, 0.4296], ["C", 0.0, 0.3333, 0.4296], ["Si", 0.1667, 0.6667, 0.3923], ["Si", 0.3333, 0.0, 0.3923], ["Si", 0.1667, 0.1667, 0.3923], ["Si", 0.3333, 0.5, 0.3923], ["Si", 0.5, 0.8333, 0.3923], ["Si", 0.5, 0.3333, 0.3923], ["Si", 0.6667, 0.6667, 0.3923], ["Si", 0.8333, 0.0, 0.3923], ["Si", 0.6667, 0.1667, 0.3923], ["Si", 0.8333, 0.5, 0.3923], ["Si", 0.0, 0.8333, 0.3923], ["Si", 0.0, 0.3333, 0.3923], ["C", 1.0, 0.5, 0.38], ["C", 0.1667, 0.8333, 0.38], ["C", 0.0, 0.0, 0.38], ["C", 0.1667, 0.3333, 0.38], ["C", 0.3333, 0.6667, 0.38], ["C", 0.3333, 0.1667, 0.38], ["C", 0.5, 0.5, 0.38], ["C", 0.6667, 0.8333, 0.38], ["C", 0.5, 1.0, 0.38], ["C", 0.6667, 0.3333, 0.38], ["C", 0.8333, 0.6667, 0.38], ["C", 0.8333, 0.1667, 0.38], ["Si", 1.0, 0.5, 0.3426], ["Si", 0.1667, 0.8333, 0.3426], ["Si", 0.0, 0.0, 0.3426], ["Si", 0.1667, 0.3333, 0.3426], ["Si", 0.3333, 0.6667, 0.3426], ["Si", 0.3333, 0.1667, 0.3426], ["Si", 0.5, 0.5, 0.3426], ["Si", 0.6667, 0.8333, 0.3426], ["Si", 0.5, 1.0, 0.3426], ["Si", 0.6667, 0.3333, 0.3426], ["Si", 0.8333, 0.6667, 0.3426], ["Si", 0.8333, 0.1667, 0.3426], ["C", 0.1667, 0.6667, 0.3301], ["C", 0.3333, 0.0, 0.3301], ["C", 0.1667, 0.1667, 0.3301], ["C", 0.3333, 0.5, 0.3301], ["C", 0.5, 0.8333, 0.3301], ["C", 0.5, 0.3333, 0.3301], ["C", 0.6667, 0.6667, 0.3301], ["C", 0.8333, 0.0, 0.3301], ["C", 0.6667, 0.1667, 0.3301], ["C", 0.8333, 0.5, 0.3301], ["C", 0.0, 0.8333, 0.3301], ["C", 0.0, 0.3333, 0.3301], ["H", 0.1667, 0.6667, 0.309], ["H", 0.3333, 0.0, 0.309], ["H", 0.1667, 0.1667, 0.309], ["H", 0.3333, 0.5, 0.309], ["H", 0.5, 0.8333, 0.309], ["H", 0.5, 0.3333, 0.309], ["H", 0.6667, 0.6667, 0.309], ["H", 0.8333, 0.0, 0.309], ["H", 0.6667, 0.1667, 0.309], ["H", 0.8333, 0.5, 0.309], ["H", 0.0, 0.8333, 0.309], ["H", 0.0, 0.3333, 0.309], ["Si", 0.001, 0.5026, 0.0005], ["Si", 0.1668, 0.8354, 0.0004], ["Si", 0.0041, 0.0093, 0.9984], ["Si", 0.1673, 0.3373, 0.999], ["Si", 0.3316, 0.6691, 0.0007], ["Si", 0.3342, 0.1675, 0.9997], ["Si", 0.5032, 0.5052, 0.999], ["Si", 0.664, 0.8328, 0.9995], ["Si", 0.499, 0.002, 0.0004], ["Si", 0.6676, 0.3342, 0.9994], ["Si", 0.8321, 0.6697, 0.0003], ["Si", 0.8306, 0.1688, 0.9993], ["C", 0.1655, 0.6682, 0.0132], ["C", 0.334, 0.0021, 0.013], ["C", 0.1693, 0.1717, 0.0121], ["C", 0.3347, 0.5023, 0.0119], ["C", 0.4999, 0.8357, 0.0124], ["C", 0.5014, 0.3366, 0.0113], ["C", 0.6664, 0.6694, 0.0129], ["C", 0.8328, 0.0016, 0.011], ["C", 0.6656, 0.1679, 0.0127], ["C", 0.8333, 0.502, 0.0119], ["C", 0.9998, 0.8383, 0.0115], ["C", 0.999, 0.3339, 0.0121], ["Si", 0.1665, 0.6669, 0.05], ["Si", 0.3336, 0.0004, 0.0499], ["Si", 0.1671, 0.1676, 0.0494], ["Si", 0.3336, 0.5, 0.0494], ["Si", 0.5001, 0.8338, 0.0497], ["Si", 0.5002, 0.334, 0.0492], ["Si", 0.6664, 0.6672, 0.0498], ["Si", 0.8333, 0.0002, 0.049], ["Si", 0.6664, 0.1669, 0.0497], ["Si", 0.8332, 0.5001, 0.0495], ["Si", 1.0, 0.8347, 0.0493], ["Si", 0.9998, 0.3331, 0.0495], ["C", 0.1667, 0.5, 0.0621], ["C", 0.3333, 0.8333, 0.0621], ["C", 0.1667, 1.0, 0.0621], ["C", 0.3333, 0.3333, 0.0621], ["C", 0.5, 0.6667, 0.0621], ["C", 0.5, 0.1667, 0.0621], ["C", 0.6667, 0.5, 0.0621], ["C", 0.8333, 0.8333, 0.0621], ["C", 0.6667, 1.0, 0.0621], ["C", 0.8333, 0.3333, 0.0621], ["C", 0.0, 0.6667, 0.0621], ["C", 0.0, 0.1667, 0.0621], ["Si", 0.1667, 0.5, 0.0995], ["Si", 0.3333, 0.8333, 0.0995], ["Si", 0.1667, 1.0, 0.0995], ["Si", 0.3333, 0.3333, 0.0995], ["Si", 0.5, 0.6667, 0.0995], ["Si", 0.5, 0.1667, 0.0995], ["Si", 0.6667, 0.5, 0.0995], ["Si", 0.8333, 0.8333, 0.0995], ["Si", 0.6667, 1.0, 0.0995], ["Si", 0.8333, 0.3333, 0.0995], ["Si", 0.0, 0.6667, 0.0995], ["Si", 0.0, 0.1667, 0.0995], ["C", 0.1667, 0.6667, 0.112], ["C", 0.3333, 0.0, 0.112], ["C", 0.1667, 0.1667, 0.112], ["C", 0.3333, 0.5, 0.112], ["C", 0.5, 0.8333, 0.112], ["C", 0.5, 0.3333, 0.112], ["C", 0.6667, 0.6667, 0.112], ["C", 0.8333, 0.0, 0.112], ["C", 0.6667, 0.1667, 0.112], ["C", 0.8333, 0.5, 0.112], ["C", 0.0, 0.8333, 0.112], ["C", 0.0, 0.3333, 0.112], ["Si", 0.1667, 0.6667, 0.1493], ["Si", 0.3333, 0.0, 0.1493], ["Si", 0.1667, 0.1667, 0.1493], ["Si", 0.3333, 0.5, 0.1493], ["Si", 0.5, 0.8333, 0.1493], ["Si", 0.5, 0.3333, 0.1493], ["Si", 0.6667, 0.6667, 0.1493], ["Si", 0.8333, 0.0, 0.1493], ["Si", 0.6667, 0.1667, 0.1493], ["Si", 0.8333, 0.5, 0.1493], ["Si", 0.0, 0.8333, 0.1493], ["Si", 0.0, 0.3333, 0.1493], ["C", 1.0, 0.5, 0.1616], ["C", 0.1667, 0.8333, 0.1616], ["C", 0.0, 0.0, 0.1616], ["C", 0.1667, 0.3333, 0.1616], ["C", 0.3333, 0.6667, 0.1616], ["C", 0.3333, 0.1667, 0.1616], ["C", 0.5, 0.5, 0.1616], ["C", 0.6667, 0.8333, 0.1616], ["C", 0.5, 1.0, 0.1616], ["C", 0.6667, 0.3333, 0.1616], ["C", 0.8333, 0.6667, 0.1616], ["C", 0.8333, 0.1667, 0.1616], ["Si", 1.0, 0.5, 0.1991], ["Si", 0.1667, 0.8333, 0.1991], ["Si", 0.0, 0.0, 0.1991], ["Si", 0.1667, 0.3333, 0.1991], ["Si", 0.3333, 0.6667, 0.1991], ["Si", 0.3333, 0.1667, 0.1991], ["Si", 0.5, 0.5, 0.1991], ["Si", 0.6667, 0.8333, 0.1991], ["Si", 0.5, 1.0, 0.1991], ["Si", 0.6667, 0.3333, 0.1991], ["Si", 0.8333, 0.6667, 0.1991], ["Si", 0.8333, 0.1667, 0.1991], ["C", 0.1667, 0.6667, 0.2115], ["C", 0.3333, 0.0, 0.2115], ["C", 0.1667, 0.1667, 0.2115], ["C", 0.3333, 0.5, 0.2115], ["C", 0.5, 0.8333, 0.2115], ["C", 0.5, 0.3333, 0.2115], ["C", 0.6667, 0.6667, 0.2115], ["C", 0.8333, 0.0, 0.2115], ["C", 0.6667, 0.1667, 0.2115], ["C", 0.8333, 0.5, 0.2115], ["C", 0.0, 0.8333, 0.2115], ["C", 0.0, 0.3333, 0.2115], ["H", 0.1667, 0.6667, 0.2327], ["H", 0.3333, 0.0, 0.2327], ["H", 0.1667, 0.1667, 0.2327], ["H", 0.3333, 0.5, 0.2327], ["H", 0.5, 0.8333, 0.2327], ["H", 0.5, 0.3333, 0.2327], ["H", 0.6667, 0.6667, 0.2327], ["H", 0.8333, 0.0, 0.2327], ["H", 0.6667, 0.1667, 0.2327], ["H", 0.8333, 0.5, 0.2327], ["H", 0.0, 0.8333, 0.2327], ["H", 0.0, 0.3333, 0.2327], ["O", 0.1365, 0.1777, 0.7647], ["O", 0.8403, 0.3176, 0.625], ["O", 0.8549, 0.8323, 0.6219], ["Nb", 0.537, 0.8631, 0.6004], ["O", 0.5719, 0.5978, 0.8712], ["O", 0.6781, 0.3366, 0.5739], ["O", 0.1605, 0.0055, 0.6155], ["N", 0.1813, 0.8486, 0.967], ["N", 0.4436, 0.1182, 0.6234], ["O", 0.8155, 0.0872, 0.8686], ["O", 0.1416, 0.0971, 0.6653], ["Nb", 0.9794, 0.9967, 0.689], ["O", 0.9499, 0.8276, 0.6969], ["O", 0.1579, 0.3141, 0.5747], ["Ti", 0.4717, 0.3102, 0.9068], ["O", 0.9734, 0.4247, 0.8721], ["Nb", 0.437, 0.6619, 0.8849], ["Nb", 0.0688, 0.6486, 0.8826], ["O", 0.3268, 0.1572, 0.5731], ["O", 0.3371, 0.3312, 0.8148], ["O", 0.5202, 0.6949, 0.6174], ["O", 0.0777, 0.0191, 0.864], ["Nb", 0.7549, 0.6765, 0.8521], ["N", 0.9559, 0.0777, 0.9118], ["Ti", 0.1282, 0.1702, 0.6007], ["Nb", 0.8358, 0.3329, 0.5902], ["O", 0.2184, 0.5495, 0.6208], ["O", 0.813, 0.2777, 0.914], ["O", 0.8136, 0.8496, 0.8789], ["Nb", 0.3037, 0.9854, 0.9448], ["O", 0.0166, 0.5067, 0.9682], ["O", 0.6361, 0.523, 0.8289], ["Nb", 0.2978, 0.0584, 0.6497], ["O", 0.8126, 0.1716, 0.967], ["O", 0.3343, 0.1556, 0.9675], ["Ti", 0.0088, 0.3918, 0.6849], ["O", 0.1003, 0.6309, 0.8418], ["O", 0.3084, 0.3719, 0.7088], ["O", 0.1102, 0.411, 0.8117], ["Nb", 0.6861, 0.1918, 0.9415], ["O", 0.1672, 0.0278, 0.9251], ["Nb", 0.1618, 0.5176, 0.9448], ["O", 0.1042, 0.3521, 0.9177], ["Ti", 0.182, 0.2957, 0.7935], ["O", 0.1014, 0.314, 0.6683], ["O", 0.3139, 0.2976, 0.9205], ["O", 0.8241, 0.9933, 0.668], ["Nb", 0.3549, 0.0146, 0.5936], ["O", 0.2343, 0.4356, 0.765], ["O", 0.3646, 0.6685, 0.5753], ["O", 0.0248, 0.1349, 0.8147], ["O", 0.2541, 0.6505, 0.8779], ["O", 0.0204, 0.0437, 0.9666], ["Nb", 0.181, 0.7002, 0.6402], ["O", 0.4066, 0.2369, 0.6702], ["O", 0.526, 0.524, 0.9667], ["Nb", 0.1224, 0.1884, 0.9385], ["O", 0.6644, 0.8546, 0.5737], ["O", 0.0708, 0.5849, 0.9171], ["O", 0.2809, 0.3042, 0.6192], ["O", 0.3976, 0.4953, 0.6519], ["O", 0.0827, 0.2765, 0.8619], ["Nb", 0.9733, 0.8192, 0.6011], ["Nb", 0.3617, 0.5145, 0.6085], ["Nb", 0.6795, 0.6422, 0.9413], ["O", 0.469, 0.4887, 0.5768], ["O", 0.8357, 0.8422, 0.8296], ["O", 0.5477, 0.8537, 0.8753], ["O", 0.6738, 0.3218, 0.967], ["O", 0.3444, 0.5253, 0.8512], ["O", 0.8735, 0.7676, 0.9224], ["O", 0.9939, 0.492, 0.5738], ["Nb", 0.9996, 0.9162, 0.9011], ["O", 0.6455, 0.8164, 0.9669], ["Nb", 0.9584, 0.2565, 0.8906], ["O", 0.0089, 0.9984, 0.5746], ["Nb", 0.9453, 0.0378, 0.845], ["N", 0.5048, 0.9977, 0.5744], ["O", 0.0878, 0.5686, 0.6684], ["Nb", 0.4801, 0.8013, 0.9417], ["N", 0.1616, 0.3461, 0.9648], ["O", 0.4471, 0.3067, 0.8705], ["O", 0.8164, 0.6656, 0.9683], ["O", 0.3464, 0.6127, 0.9207], ["Nb", 0.8334, 0.1331, 0.6448], ["Nb", 0.2978, 0.3342, 0.6713], ["O", 0.6666, 0.0125, 0.6248], ["O", 0.0315, 0.6992, 0.6213], ["Nb", 0.1623, 0.3111, 0.7359], ["O", 0.3524, 0.8331, 0.6136], ["O", 0.8794, 0.631, 0.8685], ["O", 0.8341, 0.1775, 0.5728], ["N", 0.2645, 0.8762, 0.6598], ["N", 0.3259, 0.6681, 0.9669], ["O", 0.5076, 0.1735, 0.9231], ["O", 0.1257, 0.8392, 0.8898], ["O", 0.0471, 0.3837, 0.7202], ["O", 0.0272, 0.1188, 0.718], ["N", 0.603, 0.747, 0.9167], ["Ti", 0.7136, 0.9331, 0.8978], ["Ti", 0.4504, 0.4221, 0.8435], ["O", 0.366, 0.8693, 0.925], ["O", 0.1678, 0.8475, 0.5739], ["O", 0.8511, 0.6827, 0.574], ["O", 0.9817, 0.1594, 0.6206], ["O", 0.8308, 0.2521, 0.6732], ["Nb", 0.14, 0.4818, 0.8449], ["O", 0.6491, 0.0019, 0.9258], ["O", 0.6256, 0.4858, 0.9189], ["O", 0.4992, 0.0026, 0.9671]]}, "structure_after_r2scan": {"lattice_angstrom": [[9.228, 5.328, 0.0], [-9.228, 5.328, 0.0], [0.0, 0.0, 50.597]], "sites_fractional": [["Si", 0.0014, 0.5007, 0.541], ["Si", 0.1666, 0.8343, 0.5419], ["Si", 0.0018, 0.999, 0.5421], ["Si", 0.1672, 0.3313, 0.5418], ["Si", 0.3361, 0.6645, 0.5417], ["Si", 0.3318, 0.1651, 0.5414], ["Si", 0.4965, 0.4987, 0.5427], ["Si", 0.665, 0.833, 0.5415], ["Si", 0.5009, 0.9973, 0.541], ["Si", 0.6653, 0.3328, 0.5408], ["Si", 0.835, 0.6686, 0.5417], ["Si", 0.8334, 0.1656, 0.54], ["C", 0.1683, 0.6672, 0.5301], ["C", 0.334, 0.9998, 0.529], ["C", 0.1661, 0.1657, 0.5292], ["C", 0.3315, 0.4975, 0.5289], ["C", 0.4996, 0.8314, 0.5285], ["C", 0.4991, 0.3331, 0.5298], ["C", 0.6658, 0.6655, 0.5302], ["C", 0.8344, 0.9991, 0.5297], ["C", 0.6667, 0.1664, 0.5287], ["C", 0.8335, 0.5004, 0.5294], ["C", 0.0005, 0.8336, 0.5289], ["C", 0.0014, 0.3334, 0.5292], ["Si", 0.1671, 0.6668, 0.4922], ["Si", 0.3332, 0.9998, 0.4919], ["Si", 0.1665, 0.1664, 0.4919], ["Si", 0.3329, 0.4994, 0.4919], ["Si", 0.4996, 0.8326, 0.4917], ["Si", 0.4997, 0.3334, 0.4921], ["Si", 0.6661, 0.6662, 0.4924], ["Si", 0.8336, 0.9995, 0.492], ["Si", 0.6663, 0.1664, 0.4916], ["Si", 0.8333, 0.5003, 0.4919], ["Si", 0.0002, 0.8336, 0.4919], ["Si", 0.0007, 0.3335, 0.4918], ["C", 0.1667, 0.5, 0.4795], ["C", 0.3333, 0.8333, 0.4795], ["C", 0.1667, 1.0, 0.4795], ["C", 0.3333, 0.3333, 0.4795], ["C", 0.5, 0.6667, 0.4795], ["C", 0.5, 0.1667, 0.4795], ["C", 0.6667, 0.5, 0.4795], ["C", 0.8333, 0.8333, 0.4795], ["C", 0.6667, 1.0, 0.4795], ["C", 0.8333, 0.3333, 0.4795], ["C", 0.0, 0.6667, 0.4795], ["C", 0.0, 0.1667, 0.4795], ["Si", 0.1667, 0.5, 0.4421], ["Si", 0.3333, 0.8333, 0.4421], ["Si", 0.1667, 1.0, 0.4421], ["Si", 0.3333, 0.3333, 0.4421], ["Si", 0.5, 0.6667, 0.4421], ["Si", 0.5, 0.1667, 0.4421], ["Si", 0.6667, 0.5, 0.4421], ["Si", 0.8333, 0.8333, 0.4421], ["Si", 0.6667, 1.0, 0.4421], ["Si", 0.8333, 0.3333, 0.4421], ["Si", 0.0, 0.6667, 0.4421], ["Si", 0.0, 0.1667, 0.4421], ["C", 0.1667, 0.6667, 0.4296], ["C", 0.3333, 0.0, 0.4296], ["C", 0.1667, 0.1667, 0.4296], ["C", 0.3333, 0.5, 0.4296], ["C", 0.5, 0.8333, 0.4296], ["C", 0.5, 0.3333, 0.4296], ["C", 0.6667, 0.6667, 0.4296], ["C", 0.8333, 0.0, 0.4296], ["C", 0.6667, 0.1667, 0.4296], ["C", 0.8333, 0.5, 0.4296], ["C", 0.0, 0.8333, 0.4296], ["C", 0.0, 0.3333, 0.4296], ["Si", 0.1667, 0.6667, 0.3923], ["Si", 0.3333, 0.0, 0.3923], ["Si", 0.1667, 0.1667, 0.3923], ["Si", 0.3333, 0.5, 0.3923], ["Si", 0.5, 0.8333, 0.3923], ["Si", 0.5, 0.3333, 0.3923], ["Si", 0.6667, 0.6667, 0.3923], ["Si", 0.8333, 0.0, 0.3923], ["Si", 0.6667, 0.1667, 0.3923], ["Si", 0.8333, 0.5, 0.3923], ["Si", 0.0, 0.8333, 0.3923], ["Si", 0.0, 0.3333, 0.3923], ["C", 1.0, 0.5, 0.38], ["C", 0.1667, 0.8333, 0.38], ["C", 0.0, 0.0, 0.38], ["C", 0.1667, 0.3333, 0.38], ["C", 0.3333, 0.6667, 0.38], ["C", 0.3333, 0.1667, 0.38], ["C", 0.5, 0.5, 0.38], ["C", 0.6667, 0.8333, 0.38], ["C", 0.5, 1.0, 0.38], ["C", 0.6667, 0.3333, 0.38], ["C", 0.8333, 0.6667, 0.38], ["C", 0.8333, 0.1667, 0.38], ["Si", 1.0, 0.5, 0.3426], ["Si", 0.1667, 0.8333, 0.3426], ["Si", 0.0, 0.0, 0.3426], ["Si", 0.1667, 0.3333, 0.3426], ["Si", 0.3333, 0.6667, 0.3426], ["Si", 0.3333, 0.1667, 0.3426], ["Si", 0.5, 0.5, 0.3426], ["Si", 0.6667, 0.8333, 0.3426], ["Si", 0.5, 1.0, 0.3426], ["Si", 0.6667, 0.3333, 0.3426], ["Si", 0.8333, 0.6667, 0.3426], ["Si", 0.8333, 0.1667, 0.3426], ["C", 0.1667, 0.6667, 0.3301], ["C", 0.3333, 0.0, 0.3301], ["C", 0.1667, 0.1667, 0.3301], ["C", 0.3333, 0.5, 0.3301], ["C", 0.5, 0.8333, 0.3301], ["C", 0.5, 0.3333, 0.3301], ["C", 0.6667, 0.6667, 0.3301], ["C", 0.8333, 0.0, 0.3301], ["C", 0.6667, 0.1667, 0.3301], ["C", 0.8333, 0.5, 0.3301], ["C", 0.0, 0.8333, 0.3301], ["C", 0.0, 0.3333, 0.3301], ["H", 0.1667, 0.6667, 0.309], ["H", 0.3333, 0.0, 0.309], ["H", 0.1667, 0.1667, 0.309], ["H", 0.3333, 0.5, 0.309], ["H", 0.5, 0.8333, 0.309], ["H", 0.5, 0.3333, 0.309], ["H", 0.6667, 0.6667, 0.309], ["H", 0.8333, 0.0, 0.309], ["H", 0.6667, 0.1667, 0.309], ["H", 0.8333, 0.5, 0.309], ["H", 0.0, 0.8333, 0.309], ["H", 0.0, 0.3333, 0.309], ["Si", 0.0003, 0.5001, 0.0009], ["Si", 0.1653, 0.8325, 0.0007], ["Si", 0.002, 0.0061, 0.999], ["Si", 0.1664, 0.3343, 0.9996], ["Si", 0.3303, 0.6666, 0.0012], ["Si", 0.3325, 0.1645, 0.9999], ["Si", 0.5017, 0.5023, 0.9995], ["Si", 0.6625, 0.8301, 0.9998], ["Si", 0.498, 0.9996, 0.0006], ["Si", 0.6665, 0.3316, 0.9996], ["Si", 0.8309, 0.667, 0.0006], ["Si", 0.8295, 0.1662, 0.9997], ["C", 0.1644, 0.6662, 0.0134], ["C", 0.333, 0.9998, 0.0131], ["C", 0.168, 0.1688, 0.0123], ["C", 0.3338, 0.5001, 0.0121], ["C", 0.4988, 0.8338, 0.0125], ["C", 0.5, 0.3337, 0.0113], ["C", 0.6655, 0.6671, 0.013], ["C", 0.8313, 0.9992, 0.0111], ["C", 0.6645, 0.1658, 0.0128], ["C", 0.8326, 0.4998, 0.0119], ["C", 0.9985, 0.8358, 0.0116], ["C", 0.9979, 0.3316, 0.0123], ["Si", 0.1662, 0.6666, 0.0502], ["Si", 0.3334, 1.0, 0.05], ["Si", 0.167, 0.1672, 0.0495], ["Si", 0.3335, 0.4996, 0.0496], ["Si", 0.4998, 0.8335, 0.0498], ["Si", 0.5, 0.3334, 0.0493], ["Si", 0.6662, 0.6668, 0.0499], ["Si", 0.8329, 0.9996, 0.0492], ["Si", 0.6661, 0.1664, 0.0498], ["Si", 0.833, 0.4996, 0.0496], ["Si", 0.9997, 0.8342, 0.0494], ["Si", 0.9995, 0.3326, 0.0496], ["C", 0.1667, 0.5, 0.0621], ["C", 0.3333, 0.8333, 0.0621], ["C", 0.1667, 1.0, 0.0621], ["C", 0.3333, 0.3333, 0.0621], ["C", 0.5, 0.6667, 0.0621], ["C", 0.5, 0.1667, 0.0621], ["C", 0.6667, 0.5, 0.0621], ["C", 0.8333, 0.8333, 0.0621], ["C", 0.6667, 1.0, 0.0621], ["C", 0.8333, 0.3333, 0.0621], ["C", 0.0, 0.6667, 0.0621], ["C", 0.0, 0.1667, 0.0621], ["Si", 0.1667, 0.5, 0.0995], ["Si", 0.3333, 0.8333, 0.0995], ["Si", 0.1667, 1.0, 0.0995], ["Si", 0.3333, 0.3333, 0.0995], ["Si", 0.5, 0.6667, 0.0995], ["Si", 0.5, 0.1667, 0.0995], ["Si", 0.6667, 0.5, 0.0995], ["Si", 0.8333, 0.8333, 0.0995], ["Si", 0.6667, 1.0, 0.0995], ["Si", 0.8333, 0.3333, 0.0995], ["Si", 0.0, 0.6667, 0.0995], ["Si", 0.0, 0.1667, 0.0995], ["C", 0.1667, 0.6667, 0.112], ["C", 0.3333, 0.0, 0.112], ["C", 0.1667, 0.1667, 0.112], ["C", 0.3333, 0.5, 0.112], ["C", 0.5, 0.8333, 0.112], ["C", 0.5, 0.3333, 0.112], ["C", 0.6667, 0.6667, 0.112], ["C", 0.8333, 0.0, 0.112], ["C", 0.6667, 0.1667, 0.112], ["C", 0.8333, 0.5, 0.112], ["C", 0.0, 0.8333, 0.112], ["C", 0.0, 0.3333, 0.112], ["Si", 0.1667, 0.6667, 0.1493], ["Si", 0.3333, 0.0, 0.1493], ["Si", 0.1667, 0.1667, 0.1493], ["Si", 0.3333, 0.5, 0.1493], ["Si", 0.5, 0.8333, 0.1493], ["Si", 0.5, 0.3333, 0.1493], ["Si", 0.6667, 0.6667, 0.1493], ["Si", 0.8333, 0.0, 0.1493], ["Si", 0.6667, 0.1667, 0.1493], ["Si", 0.8333, 0.5, 0.1493], ["Si", 0.0, 0.8333, 0.1493], ["Si", 0.0, 0.3333, 0.1493], ["C", 1.0, 0.5, 0.1616], ["C", 0.1667, 0.8333, 0.1616], ["C", 0.0, 0.0, 0.1616], ["C", 0.1667, 0.3333, 0.1616], ["C", 0.3333, 0.6667, 0.1616], ["C", 0.3333, 0.1667, 0.1616], ["C", 0.5, 0.5, 0.1616], ["C", 0.6667, 0.8333, 0.1616], ["C", 0.5, 1.0, 0.1616], ["C", 0.6667, 0.3333, 0.1616], ["C", 0.8333, 0.6667, 0.1616], ["C", 0.8333, 0.1667, 0.1616], ["Si", 1.0, 0.5, 0.1991], ["Si", 0.1667, 0.8333, 0.1991], ["Si", 0.0, 0.0, 0.1991], ["Si", 0.1667, 0.3333, 0.1991], ["Si", 0.3333, 0.6667, 0.1991], ["Si", 0.3333, 0.1667, 0.1991], ["Si", 0.5, 0.5, 0.1991], ["Si", 0.6667, 0.8333, 0.1991], ["Si", 0.5, 1.0, 0.1991], ["Si", 0.6667, 0.3333, 0.1991], ["Si", 0.8333, 0.6667, 0.1991], ["Si", 0.8333, 0.1667, 0.1991], ["C", 0.1667, 0.6667, 0.2115], ["C", 0.3333, 0.0, 0.2115], ["C", 0.1667, 0.1667, 0.2115], ["C", 0.3333, 0.5, 0.2115], ["C", 0.5, 0.8333, 0.2115], ["C", 0.5, 0.3333, 0.2115], ["C", 0.6667, 0.6667, 0.2115], ["C", 0.8333, 0.0, 0.2115], ["C", 0.6667, 0.1667, 0.2115], ["C", 0.8333, 0.5, 0.2115], ["C", 0.0, 0.8333, 0.2115], ["C", 0.0, 0.3333, 0.2115], ["H", 0.1667, 0.6667, 0.2327], ["H", 0.3333, 0.0, 0.2327], ["H", 0.1667, 0.1667, 0.2327], ["H", 0.3333, 0.5, 0.2327], ["H", 0.5, 0.8333, 0.2327], ["H", 0.5, 0.3333, 0.2327], ["H", 0.6667, 0.6667, 0.2327], ["H", 0.8333, 0.0, 0.2327], ["H", 0.6667, 0.1667, 0.2327], ["H", 0.8333, 0.5, 0.2327], ["H", 0.0, 0.8333, 0.2327], ["H", 0.0, 0.3333, 0.2327], ["O", 0.0861, 0.1537, 0.7687], ["O", 0.8292, 0.295, 0.6247], ["O", 0.8529, 0.8322, 0.6209], ["Nb", 0.531, 0.8495, 0.6002], ["O", 0.5633, 0.5784, 0.8737], ["O", 0.6734, 0.3309, 0.5738], ["O", 0.1624, 0.0053, 0.6159], ["N", 0.1804, 0.8451, 0.9672], ["N", 0.4419, 0.109, 0.6245], ["O", 0.8099, 0.0759, 0.869], ["O", 0.1521, 0.0915, 0.6664], ["Nb", 0.9846, 0.9879, 0.6885], ["O", 0.9583, 0.8206, 0.6964], ["O", 0.1694, 0.324, 0.5747], ["Ti", 0.4679, 0.3036, 0.9084], ["O", 0.9644, 0.4138, 0.8725], ["Nb", 0.4311, 0.6507, 0.8852], ["Nb", 0.0594, 0.6339, 0.8834], ["O", 0.3227, 0.1548, 0.574], ["O", 0.3126, 0.2977, 0.8181], ["O", 0.4979, 0.6716, 0.6166], ["O", 0.0625, 0.0043, 0.8637], ["Nb", 0.7384, 0.6498, 0.8534], ["N", 0.9475, 0.0657, 0.9122], ["Ti", 0.1463, 0.1675, 0.6008], ["Nb", 0.8316, 0.3302, 0.5903], ["O", 0.2108, 0.5389, 0.6205], ["O", 0.8072, 0.2718, 0.9148], ["O", 0.8047, 0.8353, 0.8791], ["Nb", 0.2981, 0.98, 0.9447], ["O", 0.0173, 0.5028, 0.9686], ["O", 0.6188, 0.4935, 0.8311], ["Nb", 0.3047, 0.0464, 0.6527], ["O", 0.8119, 0.1673, 0.9673], ["O", 0.3296, 0.149, 0.9676], ["Ti", 0.0331, 0.3858, 0.6859], ["O", 0.0928, 0.622, 0.8433], ["O", 0.3218, 0.3402, 0.7205], ["O", 0.0938, 0.3968, 0.8134], ["Nb", 0.6828, 0.1844, 0.9424], ["O", 0.1597, 0.0199, 0.9249], ["Nb", 0.1594, 0.5077, 0.9454], ["O", 0.0904, 0.3371, 0.9193], ["Ti", 0.1614, 0.2782, 0.7964], ["O", 0.1533, 0.3323, 0.6738], ["O", 0.3103, 0.2924, 0.9221], ["O", 0.83, 0.9799, 0.6668], ["Nb", 0.3546, 0.0086, 0.5944], ["O", 0.2379, 0.4143, 0.7695], ["O", 0.3516, 0.6596, 0.5738], ["O", 0.9929, 0.1193, 0.8178], ["O", 0.2476, 0.6376, 0.8785], ["O", 0.0161, 0.038, 0.9669], ["Nb", 0.1743, 0.6858, 0.6396], ["O", 0.4138, 0.1951, 0.6779], ["O", 0.5218, 0.519, 0.967], ["Nb", 0.1163, 0.1799, 0.939], ["O", 0.6572, 0.8432, 0.5736], ["O", 0.066, 0.5734, 0.9176], ["O", 0.2937, 0.3205, 0.6175], ["O", 0.4493, 0.4779, 0.6687], ["O", 0.0936, 0.2842, 0.8656], ["Nb", 0.973, 0.817, 0.6008], ["Nb", 0.3435, 0.5055, 0.6013], ["Nb", 0.6757, 0.6356, 0.9421], ["O", 0.4747, 0.4917, 0.5745], ["O", 0.8115, 0.8096, 0.8297], ["O", 0.5447, 0.84, 0.8756], ["O", 0.6719, 0.3174, 0.9671], ["O", 0.3434, 0.5187, 0.8513], ["O", 0.868, 0.7612, 0.9227], ["O", 0.9923, 0.4885, 0.5741], ["Nb", 0.9946, 0.9043, 0.9005], ["O", 0.641, 0.8105, 0.9672], ["Nb", 0.9511, 0.2439, 0.8909], ["O", 0.0116, 0.0007, 0.5748], ["Nb", 0.9151, 0.0018, 0.8453], ["N", 0.5033, 0.9929, 0.5749], ["O", 0.0871, 0.5553, 0.6683], ["Nb", 0.4743, 0.7942, 0.9421], ["N", 0.1611, 0.3411, 0.9653], ["O", 0.4341, 0.2879, 0.8726], ["O", 0.8144, 0.6607, 0.9686], ["O", 0.3402, 0.6031, 0.9212], ["Nb", 0.8369, 0.116, 0.643], ["Nb", 0.3264, 0.3168, 0.6826], ["O", 0.6618, 0.9907, 0.6244], ["O", 0.0261, 0.6944, 0.6217], ["Nb", 0.151, 0.2908, 0.7394], ["O", 0.3463, 0.8236, 0.6129], ["O", 0.8667, 0.6125, 0.8707], ["O", 0.8343, 0.178, 0.573], ["N", 0.2643, 0.8592, 0.6599], ["N", 0.3232, 0.6625, 0.9673], ["O", 0.502, 0.1659, 0.924], ["O", 0.12, 0.8267, 0.8907], ["O", 0.0542, 0.3778, 0.7227], ["O", 0.0352, 0.1076, 0.7181], ["N", 0.5966, 0.7378, 0.9174], ["Ti", 0.71, 0.921, 0.8993], ["Ti", 0.4322, 0.3973, 0.845], ["O", 0.3613, 0.8611, 0.9253], ["O", 0.1661, 0.8455, 0.5741], ["O", 0.85, 0.6822, 0.5739], ["O", 0.995, 0.1547, 0.6212], ["O", 0.8634, 0.241, 0.6721], ["Nb", 0.1354, 0.4734, 0.8461], ["O", 0.6454, 0.9943, 0.9263], ["O", 0.6243, 0.4773, 0.9203], ["O", 0.4976, 0.9983, 0.9672]]}, "definitions": "The barrier for holes is the channel's valence edge less the insulator's, and that for electrons is the insulator's conduction edge less the channel's. By our own rule, the glass's valence edge passes over one filled level for every 20 anions, which in oxides usually puts it 0.2 to 0.7 eV under the highest, and with nitrogen can put it further. Its conduction edge passes over up to as many empty levels that are spread over fewer than ten atoms.", "run_times": ["r²SCAN and HSE06 on the channel's crystal (8 atoms): 8 s on 16 vCPUs (Intel Xeon).", "melt, quench and vibrations of the glass with PET-MAD, 6 runs (102 atoms): 1,437 to 2,042 s each on 4 vCPUs (AMD EPYC, Intel Xeon).", "r²SCAN relaxation of the glass in the DFT code, 6 runs (102 atoms): 473 to 756 s each on 16 vCPUs (AMD EPYC, Intel Xeon).", "levels of the glass in the DFT code, once with HSE06 and twice with dielectric-dependent PBE0, 6 runs (102 atoms): 294 to 626 s each on 16 vCPUs (AMD EPYC, Intel Xeon).", "melt and quench of the insulator on the channel with PET-MAD, 10 runs (278 atoms): 793 to 4,846 s each on 16 vCPUs (AMD EPYC, Intel Xeon).", "r²SCAN relaxation of the stack in the DFT code, 10 runs (374 atoms): 281 to 1,513 s each on 16 vCPUs (AMD EPYC, Intel Xeon)."]}